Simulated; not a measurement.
{"formula": "NaSrAs", "space_group": "P-62m", "property": "Seebeck coefficient against doping and temperature", "of": {"carriers": "holes"}, "method": {"name": "Boltzmann equation at a constant relaxation time, on r²SCAN's bands with spin–orbit coupling and without rVV10", "program": "The DFT code and BoltzTraP2 26.3.1", "known_error": "In our only tests with gaps over 1 eV in r²SCAN, on three oxides and TiCoSb, whose gaps reach 2.2 eV, it fell short of all 14 measured coefficients, typically by a third."}, "notes": ["BoltzTraP2 interpolated the bands from 74 k-points that symmetry leaves distinct, and misses further points near the edges by about 3 meV.", "Each mass is that of one parabolic band with as many holes and the same conductivity or Seebeck coefficient.", "The values without an axis are for grains of all orientations side by side.", "While one sign of carrier conducts, the coefficient depends on how the relaxation time changes with energy, and not on its length. The second set of values has scattering in proportion to the density of states, which in doped crystals missed measurements by more, nearly always falling short, and sometimes had the wrong sign.", "Doping only moves the Fermi level in the static crystal's bands, which is crude at 10²¹ per cm³. Phonon drag and polarons are left out, and whether the crystal can be so doped or so heated isn't calculated.", "The remaining notes are on the crystal's structure and ground state.", "The gap in r²SCAN+rVV10 is typically 20 to 30% too narrow, by our tests."], "caution": "Some of these results are doubtful; see the notes after them.", "structure": {"cell": {"a": 7.79, "c": 4.57}, "sites": [["Na", "3f", 0.2416, 0, 0], ["Sr", "3g", 0.5842, 0, 0.5], ["As", "1b", 0, 0, 0.5], ["As", "2c", "1/3", "2/3", 0]], "relaxed_in": "r²SCAN+rVV10", "starting_structure": "a measured one from the Crystallography Open Database"}, "values": {"net_doping_per_cm3": [1e+18, 1e+19, 1e+20, 1e+21], "seebeck_coefficient_microvolt_per_K": {"300 K": [435, 244, 96, 62], "600 K": [571, 376, 203, 121], "900 K": [683, 486, 300, 167]}, "seebeck_coefficient_with_scattering_by_density_of_states_microvolt_per_K": {"300 K": [359, 171, 28, -43], "600 K": [472, 276, 96, -20], "900 K": [554, 358, 167, 20]}, "seebeck_coefficient_by_axis_microvolt_per_K": {"a": {"300 K": [447, 258, 112, 17], "600 K": [574, 378, 198, 69], "900 K": [660, 463, 273, 124]}, "c": {"300 K": [432, 240, 90, 79], "600 K": [570, 375, 205, 137], "900 K": [690, 494, 309, 178]}}, "conductivity_over_relaxation_time_1e18_per_ohm_m_s": {"300 K": [0.053, 0.51, 3.6, 14], "600 K": [0.031, 0.3, 2.5, 14], "900 K": [0.019, 0.19, 1.8, 12]}, "conductivity_over_relaxation_time_by_axis_1e18_per_ohm_m_s": {"a": {"300 K": [0.018, 0.18, 1.4, 5.8], "600 K": [0.012, 0.12, 1.0, 4.7], "900 K": [0.0069, 0.069, 0.63, 3.8]}, "c": {"300 K": [0.12, 1.2, 8.0, 31], "600 K": [0.069, 0.68, 5.6, 31], "900 K": [0.044, 0.43, 4.0, 29]}}, "undoped_seebeck_coefficient_microvolt_per_K": {"900 K": -605}, "undoped_seebeck_coefficient_with_scattering_by_density_of_states_microvolt_per_K": {"900 K": -799}, "undoped_seebeck_coefficient_by_axis_microvolt_per_K": {"a": {"900 K": -751}, "c": {"900 K": -475}}, "undoped_conductivity_over_relaxation_time_1e18_per_ohm_m_s": {"900 K": 0.00047}, "undoped_conductivity_over_relaxation_time_by_axis_1e18_per_ohm_m_s": {"a": {"900 K": 0.00033}, "c": {"900 K": 0.00075}}, "undoped_carriers_of_each_sign_per_cm3": {"900 K": 3900000000000000.0}, "fermi_level_below_the_valence_band_top_eV": {"300 K": [-0.07, 0.0, 0.09, 0.24], "600 K": [-0.21, -0.09, 0.04, 0.21], "900 K": [-0.41, -0.23, -0.04, 0.17]}, "conductivity_mass_in_electron_masses": {"300 K": [0.53, 0.56, 0.77, 2.0], "600 K": [0.91, 0.93, 1.1, 2.1], "900 K": [1.5, 1.5, 1.6, 2.3]}, "seebeck_mass_in_electron_masses": {"300 K": [0.64, 0.65, 0.74, 2.1], "600 K": [0.91, 0.93, 1.1, 2.3], "900 K": [1.4, 1.5, 1.6, 2.4]}, "highest_power_factor_over_relaxation_time_1e10_W_per_m_K2_s": {"300 K": 5.6, "600 K": 20, "900 K": 34}, "doping_at_that_power_factor_per_cm3": {"300 K": 1e+21, "600 K": 1e+21, "900 K": 1e+21}, "seebeck_coefficient_at_that_power_factor_microvolt_per_K": {"300 K": 62, "600 K": 121, "900 K": 167}, "with_a_coefficient_of_at_least_100_microvolt_per_K": {"highest_power_factor_over_relaxation_time_1e10_W_per_m_K2_s": {"300 K": 3.7}, "doping_at_that_power_factor_per_cm3": {"300 K": 4e+19}, "seebeck_coefficient_at_that_power_factor_microvolt_per_K": {"300 K": 148}}, "gap_of_these_bands_eV": 1.47}, "ground_state": {"method": "r²SCAN+rVV10", "program": "dft", "energy_above_hull_meV_per_atom": 0, "magnetic_order": "none"}, "notes_on_the_results": {"notes": ["The bands have a gap of 1.47 eV, against a gap of 1.51 eV without spin–orbit coupling.", "Within 0.3 eV of their top, the valence bands have maxima at Γ (one valley), at Γ (one valley, 0.18 eV lower), at K (2 valleys, 0.28 eV lower) and at Γ (one valley, 0.29 eV lower). Valleys with a barrier of under 15 meV between them count as one.", "The undoped values hang on the gap, and the coefficient above all on the assumption that electrons and holes have the same relaxation time. At 900 K they hold only for a perfect crystal, since a real one's defects can outnumber so few carriers. At 900 K the coefficient can be tens of μV/K off, since the sums count no state over 18 kT from the Fermi level. At 300 and 600 K the gap is too wide for the sums to give them.", "The highest power factor is sought among the dopings of 10¹⁷ to 10²¹ per cm³ that give the coefficient the carriers' own sign, and leave the Fermi level within 0.5 eV of the gap. At 300, 600 and 900 K it is still rising at one of those limits. At 300 K its coefficient is under 100 μV/K in size, so the carriers' own conduction of heat would leave a poor thermoelectric."]}, "run_times": {"this_property": ["r²SCAN single point, 2 runs (9 atoms): 9 s (45 k-points) and 12 s (200 k-points) on 4 vCPUs (AMD EPYC).", "r²SCAN single point with band energies, 2 runs (9 atoms, 45 k-points): 9 s (bands at 3 k-points) and 21 s (bands at 52 k-points) on 4 vCPUs (AMD EPYC).", "r²SCAN+SOC single point with band energies, 3 runs (9 atoms, 45 k-points): from 16 s (bands at 23 k-points) to 22 s (bands at 25 k-points) on 16 vCPUs (AMD EPYC), summing to 58 s.", "BoltzTraP2, band interpolation and Boltzmann transport (9 atoms, 20 bands, 74 irreducible k-points): 6 s on 4 vCPUs (AMD EPYC).", "BoltzTraP2, band interpolation and search for valleys (9 atoms, 20 bands, 74 irreducible k-points): 3 s on 4 vCPUs (AMD EPYC).", "Together these used 19 vCPU-minutes."]}}